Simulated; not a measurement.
{"formula": "LaFeO3", "space_group": "Pnma", "property": "a magnetic insulator's quasiparticle gap, and each spin's band edges", "method": {"name": "spin-polarised G₀W₀, starting from the crystal as relaxed in r²SCAN+U (U = 2.5 eV on Fe)", "program": "VASP 6.6.1", "settings": {"start": "r²SCAN+U"}, "as_run": ["The shifts are those of like states in PBEsol+U, at the edges' k-points and others near them in energy. They are found in a fixed potential, so any reordering of the d orbitals is left out."], "by_quantity": ["band gap, least direct gap: G₀W₀ from r²SCAN+U", "band gap: G₀W₀ from r²SCAN+U with spin–orbit coupling"], "spin_orbit_shift_from": {"band gap": "PBEsol+U"}, "in_general": "One step of many-body perturbation theory corrects each spin's band edges, in the ground state's magnetic order. Multiplets and phonons are left out, as is spin–orbit coupling unless named. Against 15 magnets' measured, mostly optical gaps, G₀W₀ from r²SCAN missed by 0.35 eV on average. From HSE06 it was near for Mn²⁺, and otherwise 0.8–1.8 eV too wide. In one more, nearly gapless in r²SCAN, both were far too narrow. VASP calculates every self-energy. Our own scripts extrapolate its results in mesh and basis, carry the basis's effect from state to state by a fit, interpolate between k-points, and add spin–orbit shifts from r²SCAN+U, or else PBEsol+U.", "caveats": ["In tests on several magnets, a second GW code with other pseudopotentials gave gaps up to 0.6 eV wider or narrower, which the stated numerical error doesn't cover.", "Iron's U was chosen here to suit measured enthalpies, one measured voltage and the measured band gap of Fe₂O₃."]}, "notes": ["G₀W₀ from r²SCAN+U, by VASP, on its structure and magnetic order from r²SCAN+U, with the screening's full dependence on frequency and without spin–orbit coupling or phonons. The start has a U of 2.5 eV on Fe, on which the result depends. G₀W₀'s self-energy takes that term's place."], "structure": {"cell": {"a": 5.588, "b": 7.869, "c": 5.557}, "sites": [["La", "4c", 0.0328, 0.25, 0.4928], ["Fe", "4a", 0, 0, 0], ["O", "4c", 0.4838, 0.25, 0.5769], ["O", "8d", 0.2154, 0.541, 0.716]], "relaxed_in": "r²SCAN+U (U = 2.5 eV on Fe)", "starting_structure": "a measured one from the Crystallography Open Database"}, "values": {"band_gap_by_G₀W₀_from_r²SCAN+U_in_eV": 3.79, "least_direct_gap_within_one_spin_by_G₀W₀_from_r²SCAN+U_in_eV": 3.82, "splitting_of_the_conduction_edge_between_the_spins_by_G₀W₀_from_r²SCAN+U_in_eV": 0, "splitting_of_the_valence_edge_between_the_spins_by_G₀W₀_from_r²SCAN+U_in_eV": 0, "edges_in_opposite_spins_by_G₀W₀_from_r²SCAN+U": false, "band_gap_of_the_r²SCAN+U_run_from_which_G₀W₀_starts_in_eV": 2.77, "margin_from_the_conduction_edge_up_to_the_lowest_empty_d_level_by_G₀W₀_from_r²SCAN+U_in_eV": 0, "band_gap_by_G₀W₀_from_r²SCAN+U_with_spin–orbit_coupling_in_eV": 3.78, "splitting_of_the_conduction_edge_between_the_spins_by_G₀W₀_from_r²SCAN+U_with_spin–orbit_coupling_in_eV": 0, "margin_from_the_conduction_edge_up_to_the_lowest_empty_d_level_by_G₀W₀_from_r²SCAN+U_with_spin–orbit_coupling_in_eV": 0}, "notes_on_the_results": {"notes": ["Band gap by G₀W₀: 3.79 eV, indirect, from the zone-boundary point k = (0, 0.5, 0.5) to Γ. The least direct gap is 3.82 eV, at the zone-boundary point k = (0, 0.5, 0.5). Other k-points, in another valley or along a flat band, lie so near an edge in energy that whether the gap is direct is too close to tell. Here k is in the reciprocal axes of the conventional cell.", "By their charge within the atoms' spheres, the states at the top are 64% O p and 18% Fe d, and those at the bottom 77% Fe d. In these runs r²SCAN+U's own gap is 2.77 eV. The electrons' permittivity ε∞, in the RPA on r²SCAN+U's orbitals, is 5.3 on the finest mesh, and 4.8 on the one before. The quasiparticles' weights Z are 0.75 at the top and 0.69 at the bottom.", "Convergence: meshes of 2 and 8 k-points, with the screening and the empty bands cut off at 100 eV, put the two edge states 3.97 eV apart. Extrapolating the mesh changes that by −0.01 eV, and extrapolating the basis by −0.16 eV. These steps are numerical, and only their sum is G₀W₀'s gap. The basis's effect was found on a coarse mesh, with cutoffs of up to 340 eV, and carried to these states by a fit on their orbitals. The gap's numerical error is about ±0.16 eV, mostly from the basis.", "With spin–orbit coupling and the spins along c, the gap is 3.78 eV. The shifts are those of like states in PBEsol+U, at the edges' k-points and others near them in energy. They are found in a fixed potential, so any reordering of the d orbitals is left out. Self-consistent r²SCAN+U was tried first, but didn't finish, or didn't reach this state or find its like levels."], "on_the_method": {"caveats": ["The gap's numerical error is about ±0.16 eV, mostly from the basis."], "uncertainty_of_the_calculation": {"band gap": "0.16 eV"}}}, "run_times": {"this_calculation": ["VASP, G₀W₀@r²SCAN+U quasiparticle energies with their ground state, 2 runs (20 atoms, 640 bands, 100 eV screening cutoff, spin-polarised): 5.3 min (2 k-points) and 39 min (2×2×2 k-mesh) on 16 vCPUs.", "VASP, G₀W₀@r²SCAN+U quasiparticle energies with their ground state, 2 runs (20 atoms, 2 k-points, spin-polarised): 32 min (2,432 bands, 260 eV screening cutoff) and 74 min (3,584 bands, 340 eV screening cutoff) on 32 vCPUs (Intel Xeon).", "VASP, r²SCAN+U band energies with and without spin–orbit coupling, including their ground state, with its SCF unconverged (20 atoms, 2 k-points, spin-polarised): 38 min on 16 vCPUs (Intel Xeon).", "VASP, PBEsol+U band energies with and without spin–orbit coupling, including ground states in r²SCAN+U and PBEsol+U (20 atoms, 2 k-points, spin-polarised): 8.2 min on 16 vCPUs (AMD EPYC).", "Together these used 81 vCPU-hours."]}}